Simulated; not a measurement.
{"formula": "NaBa4Al2B8O18Cl3", "space_group": "P4_2nm", "property": "refractive index and optical absorption", "method": {"name": "r²SCAN by independent particles, moved to HSE06's gap, without excitons, local fields, phonons or spin–orbit coupling", "program": "dft", "known_error": "In our tests on 54 crystals with direct gaps over 1.2 eV, it missed the refractive index measured below the gap by 3% on average, while Abbe numbers were about a quarter too high, and absorption near the edge was often only half the measured."}, "notes": ["The onsets share the error of HSE06's gap. In our tests on 19 crystals other than halides to which it gave over 6 eV, HSE06 missed the measured gap, mostly an edge of absorption, by 0.65 eV on average, and was usually too narrow.", "The remaining notes are on the crystal's structure and ground state.", "The gap in r²SCAN is typically 20 to 30% too narrow, by our tests."], "caution": "Some of these results are doubtful; see the notes after them.", "values": {"refractive_index_at_long_wavelengths": 1.66, "electronic_permittivity": 2.76, "refractive_index_at_589_nm": 1.68, "refractive_index_at_589_nm_by_polarisation": {"across c": 1.67, "along c": 1.69}, "birefringence_at_long_wavelengths": 0.012, "birefringence_at_589_nm": 0.012, "abbe_number": 62, "onset_of_direct_absorption_at_1_per_μm_eV": 7.04, "onset_above_band_gap_eV": 0.95, "onset_of_direct_absorption_at_10_per_μm_eV": 7.64, "direct_absorption_at_589_nm_per_μm": 0, "efficiency_of_an_ideal_solar_cell_0.5_μm_thick_by_direct_absorption_percent": 0.0}, "structure": {"cell": {"a": 12.113, "c": 6.845}, "sites": [["Na", "2a", 0, 0, 0.0013], ["Ba", "8d", 0.0196, 0.2787, 0.3283], ["Al", "4c", 0.2053, 0.2053, 0.8214], ["B", "4c", 0.2701, 0.2701, 0.1941], ["B", "4c", 0.3189, 0.3189, 0.5262], ["B", "8d", 0.0312, 0.768, 0.7897], ["O", "4c", 0.2008, 0.2008, 0.0779], ["O", "4c", 0.2497, 0.2497, 0.4027], ["O", "4c", 0.3013, 0.3013, 0.7303], ["O", "8d", 0.0598, 0.801, 0.9764], ["O", "8d", 0.0749, 0.2406, 0.731], ["O", "8d", 0.1116, 0.7463, 0.6534], ["Cl", "2a", 0, 0, 0.3895], ["Cl", "4b", 0, 0.5, 0.06]], "relaxed_in": "r²SCAN", "starting_structure": "a measured one from the Crystallography Open Database"}, "ground_state": {"method": "r²SCAN", "program": "dft", "energy_above_hull_meV_per_atom": 0, "magnetic_order": "none"}, "notes_on_the_results": {"notes": ["Every transition is moved up by 0.81 eV, which makes the least direct gap 6.09 eV, as in HSE06. That is also its band gap.", "The transition across r²SCAN's least direct gap, at Γ, is weak: its Kane energy 2|p|²/m is 0.38 eV, as a mean over polarisations (0.00 across c and 1.1 along c). That is summed over the 2 transitions within about 0.03 eV of the lowest. The first transition at that point whose mean Kane energy is 1 eV or more lies 1.09 eV higher.", "Direct absorption that is under 1 per μm, but can still matter in a thick piece, begins at the least direct gap of 6.09 eV.", "Some polarisation reaches 1 per μm at 6.27 eV, but from 6.56 to 7.01 eV none does, and only at 7.06 eV do they all. By axis, it is first reached at 7.02 eV across c and 6.27 eV along c. In between, the strongest absorption falls back to 0.33 per μm, at 6.88 eV.", "Up to 13 eV, the mean ε₂, smoothed by 0.1 eV, has a peak of 3.9 at 9.6 eV.", "A weaker band lies below the main absorption, and the onset at 1 per μm may be either's."]}, "run_times": {"this_property": ["HSE06 single point with band energies (72 atoms, 4 k-points, bands at 3 k-points): 50 s on 32 vCPUs (AMD EPYC).", "r²SCAN single point with independent-particle optics (72 atoms, 16 k-points, 462 bands, k·p interpolation between the k-points): 1.7 min on 16 vCPUs (AMD EPYC).", "r²SCAN single point with independent-particle optics (72 atoms, 16 k-points, 1 k-point for the optics, 174 empty bands): 53 s on 16 vCPUs (AMD EPYC).", "Together these used 69 vCPU-minutes."]}}